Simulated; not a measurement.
{"material": "amorphous In₈₈Sn₁₂ oxide", "family": "amorphous oxide semiconductors", "design": {"base": "In", "second": "Sn", "second_percent": 12, "third": null, "third_percent": 0, "fourth": null, "fourth_percent": 0}, "nominal_atomic_percent": {"In": 34.38, "O": 60.94, "Sn": 4.69}, "method": "One cell of this glass, which learned potentials quenched from the melt and DFT then relaxed. One cell's values scatter about the glass's. Springs kept the hot anions from pairing. So fast a quench leaves more disorder than a real glass has, and the composition may really crystallise or unmix. VASP then calculated the cells in r²SCAN+rVV10 at one k-point, without spin. A cell counts as relaxed if no force is over 0.15 eV/Å. A learned potential proposes how the ions follow a strain or a field, and directions in which it slides are pinned. That can leave one cell's modulus a fifth too high. The moduli are Voigt's averages, an upper bound. Neighbours are counted within 1.32 times the cation's usual distance to its three nearest anions, and their means are over the cations. The mean bond length averages each kind of bond's median. The formation energy is from the elements' crystals and molecules, whose runs had their own cutoff and k-meshes, with no correction. The electrons' responses are plain r²SCAN's. ε∞ is from our DFT code, by perturbation theory on a 3×3×3 mesh, with the cells as VASP had relaxed them. The ions' part of κ is VASP's, with Born charges from a finite field at one k-point. The spectrum is VASP's, of independent electrons on a 3×3×3 mesh, with the empty bands raised by HSE06's shift. Tauc's line is fitted where α is 30,000 to 200,000 per cm, and no gap is given where it ends well below the cells' lowest transitions. The index is at 633 nm, from our DFT code's ε∞, with that spectrum's dispersion.", "check_against_measurements": {"summary": "Against measurements on dense films and bulk glasses of oxides and oxynitrides, this method's mean error, and its root-mean-square error in a change, were: density 1% low and 5% (45 cases); Young's modulus 18% low and 21% (29 cases); index 1% high and 3% (34 cases); dielectric constant κ 3% low and 37% (76 cases); Tauc gap 13% low and 23% (31 cases, and 1 with no value). Over amorphous materials of all sorts, they were 1% high and 2% for 50 bond lengths, and 1% high and 13% for 53 coordination numbers. No formation energy or thermal conductivity was compared. Those cases had ε∞ from VASP's finite field at one k-point, so the index and κ with our DFT code's ε∞ haven't been compared with measurements.", "properties": {"density": {"bar": "met", "least_change_taken_as_resolved": "12%"}, "Young's modulus": {"bar": "missed, with an error in a change of 21% (23% among films), against a bar of 11% and 64% for predicting no change", "least_change_taken_as_resolved": "26%"}, "refractive index": {"bar": "missed, with an error in a change of 4.1% among films, against a bar of 3.5% and 19% for predicting no change", "least_change_taken_as_resolved": "7%"}, "dielectric constant κ": {"bar": "missed, with an error in a change of 37% (45% among films), against a bar of 15% and 90% for predicting no change", "least_change_taken_as_resolved": "57%"}, "mean bond length": {"bar": "missed, with an error in a change of 2.7% among films, against a bar of 2% and 22% for predicting no change", "least_change_taken_as_resolved": "4%"}, "mean coordination number": {"bar": "missed, with an error in a change of 13% (15% among films), against a bar of 10% and 69% for predicting no change", "least_change_taken_as_resolved": "17%"}}}, "atoms_in_the_cell": {"In": 34, "O": 59, "Sn": 4}, "density_g_per_cm3": 6.785, "youngs_modulus_gpa": 96.436, "mean_coordination": 5.553, "mean_bond_length_angstrom": 2.142, "formation_energy_ev_per_atom": -1.771, "static_dielectric_constant": 15.93, "refractive_index": 2.212, "bulk_modulus_gpa": 103.477, "shear_modulus_gpa": 35.858, "electronic_dielectric_constant": 4.506, "hse06_gap_between_levels_at_gamma_ev": 1.996, "failures": [], "structure_from_the_learned_potential": {"cubic_cell_side_angstrom": 10.932, "positions_angstrom": {"In": [[3.742, 10.441, 0.599], [1.435, 5.188, 1.627], [4.688, 6.417, 5.436], [9.937, 5.529, 4.581], [6.97, 2.353, 8.724], [9.912, 3.147, 2.166], [10.16, 5.285, 9.985], [6.906, 2.072, 1.187], [6.628, 9.89, 2.217], [2.486, 8.828, 7.104], [9.916, 8.013, 1.729], [7.007, 3.522, 4.386], [5.579, 9.026, 7.369], [4.77, 6.801, 9.497], [4.076, 7.17, 1.825], [9.833, 2.913, 7.2], [8.462, 8.112, 9.71], [7.01, 6.201, 2.314], [3.875, 2.829, 2.516], [3.891, 3.52, 10.093], [10.714, 10.738, 7.317], [6.961, 0.6, 5.887], [4.297, 3.202, 6.143], [7.818, 8.495, 4.828], [1.632, 1.677, 4.91], [1.201, 0.219, 2.084], [6.392, 10.464, 9.907], [4.054, 9.941, 4.337], [9.542, 0.585, 3.899], [7.595, 5.728, 7.037], [1.369, 7.615, 4.385], [9.288, 10.82, 0.478], [1.932, 5.404, 7.664], [1.385, 8.194, 10.395]], "O": [[3.037, 3.069, 4.323], [9.299, 6.536, 8.485], [6.382, 8.366, 9.221], [10.205, 8.909, 10.764], [9.143, 4.53, 6.217], [1.72, 10.44, 8.235], [0.169, 3.856, 0.345], [4.825, 2.347, 8.191], [3.504, 7.792, 10.834], [5.867, 3.25, 2.567], [5.648, 0.343, 0.88], [8.181, 3.78, 1.093], [0.437, 4.079, 8.545], [7.879, 2.189, 6.916], [5.66, 1.969, 5.085], [1.217, 7.41, 8.407], [10.698, 1.342, 5.891], [0.291, 1.721, 3.213], [4.06, 7.597, 7.668], [0.655, 6.237, 6.024], [4.545, 9.225, 2.278], [10.446, 7.355, 3.569], [6.383, 7.558, 6.108], [2.261, 6.773, 2.69], [6.389, 5.604, 8.791], [8.037, 5.269, 3.733], [2.559, 2.036, 6.78], [7.837, 8.154, 2.742], [6.038, 4.705, 5.889], [4.297, 10.524, 9.473], [2.507, 1.978, 9.714], [0.402, 6.567, 0.39], [5.933, 3.259, 10.481], [10.361, 1.459, 8.638], [0.13, 4.574, 3.106], [3.282, 5.258, 9.254], [3.205, 4.223, 1.088], [8.06, 0.557, 2.193], [6.632, 10.757, 7.784], [4.017, 10.349, 6.586], [7.688, 9.416, 0.319], [0.613, 8.98, 6.057], [10.797, 1.278, 0.56], [8.741, 2.534, 3.862], [10.304, 10.052, 2.424], [8.943, 7.125, 5.877], [8.534, 6.393, 0.206], [5.804, 6.091, 0.601], [8.667, 10.344, 5.366], [1.825, 9.756, 0.696], [3.338, 5.069, 6.232], [3.008, 1.213, 1.596], [7.777, 1.118, 10.25], [8.499, 3.946, 9.208], [9.544, 9.187, 8.054], [3.261, 8.09, 5.115], [5.237, 6.492, 3.401], [6.157, 10.006, 4.421], [2.196, 10.738, 4.037]], "Sn": [[0.578, 2.375, 9.953], [10.438, 7.601, 7.145], [7.217, 4.888, 10.521], [3.351, 0.797, 8.137]]}}, "structure_relaxed_by_dft": {"cubic_cell_side_angstrom": 10.921, "positions_angstrom": {"In": [[3.74, 10.436, 0.599], [1.433, 5.191, 1.632], [4.68, 6.415, 5.437], [9.947, 5.533, 4.584], [6.955, 2.33, 8.706], [9.902, 3.145, 2.175], [10.162, 5.281, 9.974], [6.904, 2.073, 1.196], [6.621, 9.867, 2.215], [2.483, 8.821, 7.095], [9.873, 7.991, 1.714], [7.009, 3.511, 4.41], [5.578, 9.029, 7.36], [4.768, 6.793, 9.483], [4.074, 7.162, 1.813], [9.819, 2.905, 7.193], [8.454, 8.099, 9.687], [6.99, 6.156, 2.327], [3.881, 2.838, 2.517], [3.889, 3.512, 10.084], [10.694, 10.722, 7.308], [6.958, 0.602, 5.871], [4.286, 3.202, 6.139], [7.813, 8.48, 4.82], [1.62, 1.678, 4.903], [1.196, 0.217, 2.081], [6.389, 10.45, 9.903], [4.048, 9.942, 4.33], [9.53, 0.571, 3.891], [7.593, 5.717, 7.033], [1.363, 7.665, 4.358], [9.283, 10.805, 0.471], [1.927, 5.403, 7.656], [1.383, 8.197, 10.38]], "O": [[3.031, 3.064, 4.321], [9.298, 6.521, 8.47], [6.378, 8.36, 9.205], [10.194, 8.9, 10.737], [9.15, 4.531, 6.219], [1.709, 10.425, 8.237], [0.165, 3.849, 0.355], [4.813, 2.344, 8.183], [3.502, 7.792, 10.813], [5.874, 3.27, 2.576], [5.647, 0.349, 0.881], [8.177, 3.783, 1.095], [0.445, 4.067, 8.536], [7.862, 2.204, 6.889], [5.636, 1.96, 5.081], [1.215, 7.408, 8.396], [10.681, 1.338, 5.886], [0.289, 1.721, 3.208], [4.06, 7.593, 7.656], [0.669, 6.245, 6.007], [4.54, 9.216, 2.278], [10.434, 7.349, 3.554], [6.377, 7.558, 6.103], [2.251, 6.798, 2.674], [6.391, 5.602, 8.784], [8.05, 5.249, 3.735], [2.543, 2.033, 6.771], [7.816, 8.124, 2.74], [6.035, 4.705, 5.891], [4.293, 10.52, 9.464], [2.499, 1.969, 9.707], [0.409, 6.561, 0.379], [5.932, 3.248, 10.476], [10.341, 1.448, 8.634], [0.135, 4.569, 3.111], [3.288, 5.247, 9.236], [3.201, 4.223, 1.086], [8.053, 0.55, 2.19], [6.628, 10.773, 7.784], [4.011, 10.35, 6.584], [7.677, 9.392, 0.33], [0.604, 8.988, 6.046], [10.795, 1.268, 0.555], [8.728, 2.517, 3.868], [10.287, 10.028, 2.417], [8.936, 7.118, 5.869], [8.532, 6.387, 0.205], [5.794, 6.076, 0.596], [8.666, 10.326, 5.371], [1.824, 9.75, 0.696], [3.335, 5.065, 6.232], [3.012, 1.212, 1.608], [7.78, 1.114, 10.241], [8.499, 3.933, 9.192], [9.519, 9.174, 8.038], [3.262, 8.093, 5.108], [5.22, 6.473, 3.4], [6.153, 10.001, 4.415], [2.175, 10.709, 4.041]], "Sn": [[0.572, 2.373, 9.944], [10.43, 7.593, 7.133], [7.213, 4.875, 10.506], [3.338, 0.798, 8.128]]}}, "run_times": ["r²SCAN response to a field in our DFT code, 4 runs (97 to 100 atoms): 28 to 39 s each on one H100."]}